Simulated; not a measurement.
{"formula": "CuScSnSeS2", "space_group": "Cmcm", "property": "spin–orbit splittings at the band edges", "method": {"name": "r²SCAN with spin–orbit coupling", "program": "dft", "known_error": "In our tests on 11 semiconductors with no atom heavier than tellurium, r²SCAN's split-off energies were typically 5% under the measured ones (in Carrier and Wei, arXiv:cond-mat/0403409), while its gaps are usually too narrow, and its spin splittings have had only one test against measurement (Sakano et al., arXiv:1205.3005)."}, "notes": ["The bands, and so the gap, were made self-consistent with spin–orbit coupling, with no atom moved.", "The crystal has an inversion, which with time reversal keeps every level twofold, so no band's spins are split.", "Coordinates of k are in the reciprocal axes of the conventional cell.", "The remaining notes are on the crystal's structure and ground state.", "r²SCAN puts Cu's and Ag's filled d levels too high, so such a compound's gap is typically 0.6 to 1.1 eV too narrow, and can close."], "structure": {"cell": {"a": 3.803, "b": 12.922, "c": 10.065}, "sites": [["Cu", "4c", 0, 0.4658, 0.25], ["Sc", "4a", 0, 0, 0], ["Sn", "4c", 0, 0.7689, 0.25], ["Se", "4c", 0, 0.086, 0.25], ["S", "8f", 0, 0.3691, 0.0615]], "relaxed_in": "r²SCAN", "starting_structure": "a calculated one from the Open Quantum Materials Database"}, "values": {"r²SCAN_gap_without_the_coupling_eV": 0.81, "r²SCAN_gap_with_the_coupling_eV": 0.78, "valence_top_at": "Γ", "conduction_bottom_at": "near k = (0.37, 0.99, 0)", "valence_spin_splitting_meV": 0, "valence_spin_splitting_coefficient_α_eV_Å": 0, "conduction_spin_splitting_meV": 0, "conduction_spin_splitting_coefficient_α_eV_Å": 0}, "ground_state": {"method": "r²SCAN", "program": "dft", "energy_above_hull_meV_per_atom": 102, "magnetic_order": "none"}, "notes_on_the_results": {"notes": ["Without the coupling, the valence edge at Γ has three levels within 288 meV. With it, the second pair of levels there lies 225 meV lower than the first, and the third 337 meV lower. The closest fit to one threefold level has a split-off energy of 136 meV. That doesn't count as a value, since unrelated levels can fit an energy so far under their spread by chance.", "Without the coupling, the conduction edge isn't a threefold level that lies clear of the other bands, so it gets no split-off energy."]}, "run_times": {"this_property": ["r²SCAN+SOC single point with band energies (12 atoms, 80 k-points, with a search for the band edges over many further k-points): 24 s on 16 vCPUs (AMD EPYC)."]}}